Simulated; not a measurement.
{"formula": "SrIrPdGaSn", "space_group": "P4/nmm", "property": "band gap", "method": {"name": "HSE06, without phonons or spin–orbit coupling", "program": "dft", "known_error": "In our tests HSE06 closed several narrow gaps, of up to 0.3 eV, and an optical one of 0.75 eV. A zero can also be false where the real crystal has a lower symmetry."}, "values": {"band_gap_eV": 0.0, "band_gap_with_spin_orbit_eV": null}, "structure": {"origin_choice": 2, "cell": {"a": 4.55, "c": 10.16}, "sites": [["Sr", "2c", 0.25, 0.25, 0.2354], ["Ir", "2c", 0.25, 0.25, 0.6394], ["Pd", "2a", 0.75, 0.25, 0], ["Ga", "2c", 0.25, 0.25, 0.8822], ["Sn", "2b", 0.75, 0.25, 0.5]], "relaxed_in": "r²SCAN", "starting_structure": "a calculated one from the Open Quantum Materials Database"}, "ground_state": {"method": "r²SCAN", "program": "dft", "energy_above_hull_meV_per_atom": 51, "band_gap_eV": 0.0, "band_gap_with_spin_orbit_eV": 0.0, "magnetic_order": "none"}, "notes_on_the_results": {"notes": ["HSE06 with spin–orbit coupling wasn't run, since so plain a metal would have no gap with it either."]}, "run_times": {"this_property": ["HSE06 single point with band energies (10 atoms, 72 k-points, bands at 8 k-points): 49 s on 16 vCPUs (Intel Xeon)."]}}